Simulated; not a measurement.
{"guest": "Zn", "face": "Al₃Ta(110)", "about": "Zn in place of Al, from the face inwards. That bears on whether it gathers at the face of a growing film of Al3Ta, or is buried in it. The face was cut from the crystal with a = 3.85, c = 8.55 Å, with Al outermost.", "method": "Plane-wave PAW DFT in VASP 6.6.1, with its usual datasets at 450 eV. rev-vdW-DF2 made the structures, from the proposals of the learned potential PET-MAD. RPBE, BEEF-vdW and r²SCAN+rVV10 are single points on those, with all lengths scaled to each one's own lattice. The face is an ideal one, in a small cell with no other defect, and energies are electronic unless they say otherwise. The slab is Al42Ta12, 10.8 Å thick with its lowest 18 atoms held, in a cell of 0.70 nm² by 24.4 Å. Its k-mesh is 3×3 for structures and 4×4 shifted for energies, which are extrapolated from a Gaussian smearing of 0.2 eV, and have a dipole correction. The slab's runs have no spin, and each state was tested for a magnet from one start in rev-vdW-DF2. Against rev-vdW-DF2's, lengths are +0.9% in RPBE, +0.2% in BEEF-vdW, -0.5% in r²SCAN+rVV10. The guest is counted from solid Zn, and the atom that it replaces from solid Al, which needn't be in equilibrium with this compound.", "search": "One Al atom was replaced in each of 4 of its planes, which belong to 2 unlike sublattices. Energies are compared within each. At each site, PET-MAD relaxed 32 starts up to 1.5 Å off the site, and DFT the lowest one or two that stayed within 2.4 Å of it and left the other atoms on theirs. Any structure in which whole planes of the film had slid was set aside, even if lower, since these values are for the unfaulted film. The guest may be lower between the atoms, on top of the face, or where a neighbour has filled the site, none of which is sought here, and nor is any barrier.", "known_errors": ["Our check against measurements, mostly quoted ones, had only lone atoms in pure metals, with no halogen and only two on a lattice site. It added the interstitials' zero-point energies. For the deepest H's energy against the enthalpy of solution in the bulk, in 14 cases (H), rev-vdW-DF2 was off by a mean 0.11 eV (24% of their mean size), and by 21% in the changes between them, which met our mark. The first figure is 42% in RPBE, 52% in BEEF-vdW and 23% in r²SCAN+rVV10. For the face's state against the deepest, beside the enthalpy of segregation, in 15 cases (C, S, Si and H), rev-vdW-DF2 was off by a mean 0.29 eV (23% of their mean size), and by 56% in the changes between them, which missed our mark. The first figure is 25% in RPBE, 25% in BEEF-vdW and 30% in r²SCAN+rVV10. Those on a lattice site were off by 0.70 eV (50%) and 0.75 eV (79%), against measurements that we had marked beforehand as weak.", "In random samples, the differences between a case's states and tops moved by a mean 0.01 eV (1% of their mean size) and at most 0.10 eV, in 174 cases, with two more k-points each way in rev-vdW-DF2. Lone atoms' formation energies then moved by a mean 0.01 eV (1% of their mean size) and at most 0.14 eV, in 171 cases. The Bader charges' grid wasn't tested.", "Our DFT code, a second code with its own datasets, differed on the energies between states and tops by a mean 0.02 eV (1% of their mean size) and at most 0.14 eV, in 122 cases, and in r²SCAN+rVV10 by a mean 0.02 eV (1% of their mean size) and at most 0.15 eV, in 122 cases. It didn't repeat the formation energies.", "On lattice sites, a larger slab moved those differences in rev-vdW-DF2 by a mean 0.11 eV (13% of their mean size) and at most 0.53 eV, in 18 cases, and the formation energies by a mean 0.09 eV (5% of their mean size) and at most 0.59 eV, in 20 cases.", "Between the atoms, a larger slab moved those differences in rev-vdW-DF2 by a mean 0.08 eV (4% of their mean size) and at most 0.37 eV, in 9 cases, and the formation energies by a mean 0.05 eV (4% of their mean size) and at most 0.20 eV, in 9 cases.", "With three times the starts, on the same potential, 1 of 119 states and 1 of 15 tops were new or over 0.05 eV lower."], "sites": [{"site_under_the_outermost_atoms_Å": 0.0, "sublattice": "A", "the_guest_lies": "in the site", "formation_energy_eV": {"rev-vdW-DF2": 0.17, "RPBE": 0.12, "BEEF-vdW": 0.13, "r²SCAN+rVV10": 0.23, "range": "0.11 eV, 68% of their mean size", "signs": "agree"}, "energy_over_that_at_5.3_Å_eV": {"rev-vdW-DF2": -0.24, "RPBE": -0.31, "BEEF-vdW": -0.35, "r²SCAN+rVV10": -0.23, "range": "0.12 eV, 42% of their mean size", "signs": "agree"}, "in_rev-vdW-DF2": {"move_off_the_site_Å": 0.02, "height_over_the_clean_face's_outermost_atoms_Å": -0.02, "nearest_neighbours_Å": {"Al": [2.6, 2.68, 2.68, 2.71, 2.71], "Ta": [2.84, 2.84]}, "bader_charge_e": -0.57, "largest_move_of_a_film_atom_Å": 0.05, "it_and_its_neighbours_Å": "Zn 0.00 0.00 -0.02; Al 0.00 0.00 -2.62; Al -0.03 2.68 0.00; Al 0.03 -2.68 0.00; Al 2.11 1.35 -1.04; Al -2.11 -1.35 -1.04; Ta 2.16 -1.38 -1.26; Ta -2.16 1.38 -1.26"}}, {"site_under_the_outermost_atoms_Å": 1.1, "sublattice": "B", "the_guest_lies": "in the site", "formation_energy_eV": {"rev-vdW-DF2": 0.45, "RPBE": 0.46, "BEEF-vdW": 0.48, "r²SCAN+rVV10": 0.53, "range": "0.08 eV, 17% of their mean size", "signs": "agree"}, "energy_over_that_at_4.0_Å_eV": {"rev-vdW-DF2": 0.14, "RPBE": 0.11, "BEEF-vdW": 0.1, "r²SCAN+rVV10": 0.16, "range": "0.06 eV, 47% of their mean size", "signs": "agree"}, "in_rev-vdW-DF2": {"move_off_the_site_Å": 0.07, "height_over_the_clean_face's_outermost_atoms_Å": -0.98, "nearest_neighbours_Å": {"Al": [2.68, 2.68, 2.68, 2.69, 3.02, 3.02, 3.02, 3.02], "Ta": [2.76, 2.76, 3.01]}, "bader_charge_e": -0.49, "largest_move_of_a_film_atom_Å": 0.03, "it_and_its_neighbours_Å": "Zn 0.00 0.00 -0.98; Al -2.11 -1.35 -0.01; Al -2.11 1.35 -0.01; Al 2.11 -1.35 -0.01; Al 2.11 1.35 -0.01; Ta 0.00 2.74 -1.25; Ta 0.00 -2.74 -1.25; Ta 0.00 0.00 -3.99; Al -2.13 -1.36 -2.64; Al 2.13 -1.36 -2.64; Al -2.13 1.36 -2.64; Al 2.13 1.36 -2.64"}}, {"site_under_the_outermost_atoms_Å": 4.0, "sublattice": "B", "the_guest_lies": "in the site", "formation_energy_eV": {"rev-vdW-DF2": 0.32, "RPBE": 0.35, "BEEF-vdW": 0.38, "r²SCAN+rVV10": 0.37, "range": "0.06 eV, 17% of their mean size", "signs": "agree"}, "in_rev-vdW-DF2": {"move_off_the_site_Å": 0.01, "height_over_the_clean_face's_outermost_atoms_Å": -3.96, "nearest_neighbours_Å": {"Ta": [2.72, 2.73, 2.73, 2.74], "Al": [2.83, 2.83, 2.83, 2.83, 2.87, 2.87, 2.87, 2.87]}, "bader_charge_e": -0.52, "largest_move_of_a_film_atom_Å": 0.03, "it_and_its_neighbours_Å": "Zn 0.00 0.00 -3.96; Ta 0.00 0.00 -1.24; Ta 0.00 2.73 -3.98; Ta 0.00 -2.73 -3.98; Ta 0.00 0.00 -6.69; Al 2.12 1.36 -2.65; Al 2.12 -1.36 -2.65; Al -2.12 1.36 -2.65; Al -2.12 -1.36 -2.65; Al 2.12 -1.35 -5.34; Al 2.12 1.35 -5.34; Al -2.12 -1.35 -5.34; Al -2.12 1.35 -5.34"}}, {"site_under_the_outermost_atoms_Å": 5.3, "sublattice": "A", "the_guest_lies": "in the site", "formation_energy_eV": {"rev-vdW-DF2": 0.41, "RPBE": 0.43, "BEEF-vdW": 0.48, "r²SCAN+rVV10": 0.46, "range": "0.07 eV, 16% of their mean size", "signs": "agree"}, "in_rev-vdW-DF2": {"move_off_the_site_Å": 0.02, "height_over_the_clean_face's_outermost_atoms_Å": -5.36, "nearest_neighbours_Å": {"Al": [2.67, 2.69, 2.69, 2.7, 2.83, 2.83, 2.85, 2.85], "Ta": [2.88, 2.88, 2.91, 2.91]}, "bader_charge_e": -0.63, "largest_move_of_a_film_atom_Å": 0.06, "it_and_its_neighbours_Å": "Zn 0.00 0.00 -5.36; Al 0.00 0.00 -2.69; Al 0.00 2.69 -5.35; Al 0.00 -2.69 -5.35; Al 0.00 0.00 -8.07; Al -2.10 1.35 -6.69; Al 2.10 -1.35 -6.69; Al -2.11 -1.35 -3.99; Al 2.11 1.35 -3.99; Ta 2.15 1.37 -6.70; Ta -2.15 -1.37 -6.70; Ta 2.16 -1.37 -3.97; Ta -2.16 1.37 -3.97"}}], "run_times": ["rev-vdW-DF2 single points on a crystal at several volumes in VASP, 3 runs (1 to 4 atoms): 364 to 471 s each on 16 vCPUs (AMD EPYC).", "RPBE single points on a crystal at several volumes in VASP, 3 runs (1 to 4 atoms): 19 to 73 s each on 16 vCPUs (AMD EPYC).", "BEEF-vdW single points on a crystal at several volumes in VASP, 3 runs (1 to 4 atoms): 263 to 571 s each on 16 vCPUs (AMD EPYC, Intel Xeon).", "r²SCAN+rVV10 single points on a crystal at several volumes in VASP, 3 runs (1 to 4 atoms): 100 to 232 s each on 16 vCPUs (AMD EPYC).", "a search with the learned potential PET-MAD, 5 runs (54 atoms): 36 to 64 s each on 16 vCPUs (AMD EPYC, Intel Xeon).", "rev-vdW-DF2 relaxation of a slab in VASP, with the learned potential PET-MAD choosing the steps, 6 runs (54 atoms): 342 to 472 s each on 16 vCPUs (AMD EPYC, Intel Xeon).", "rev-vdW-DF2 single point on a slab in VASP, with Bader's charges by critic2, 5 runs (54 atoms): 343 to 408 s each on 16 vCPUs (AMD EPYC, Intel Xeon).", "RPBE, BEEF-vdW and r²SCAN+rVV10 single points on a slab in VASP, 5 runs (54 atoms): 1,160 to 2,076 s each on 16 vCPUs (AMD EPYC, Intel Xeon).", "rev-vdW-DF2 test for spin in VASP, 5 runs (54 atoms): 668 to 1,180 s each on 16 vCPUs (AMD EPYC)."]}